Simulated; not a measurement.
{"formula": "Zn3MnTe4", "space_group": "P-43m", "property": "phonon spectrum", "method": {"name": "harmonic phonons by finite displacements in r²SCAN+rVV10", "program": "The DFT code for the forces and phonopy 4.13 for the interpolation, with our own scripts for the force constants and sums", "known_error": "In our tests of r²SCAN on magnetic insulators, mostly with a U, the highest optical frequency at Γ, without any longitudinal shift, was typically 1% from the measured one and at worst 35% (17 crystals), and the entropy, which lacks the spins' part, up to 22% too low (4)."}, "notes": ["The force constants are from frozen waves at 6 distinct wavevectors, on a superlattice that is at least 12 Å across.", "Its magnetic state has less symmetry than its space group, as has any distortion that comes with it, which can split modes, and where it makes two kinds of one named point, the softer is listed.", "The LO–TO splitting is from Born charges and ε∞ found by perturbation theory with PBEsol+U, on the crystal as relaxed in PBEsol+U, with a U of 3.9 eV on Mn, so the longitudinal modes and the highest frequency are less sure than the rest.", "The optical frequencies at Γ are without the shift of the longitudinal modes.", "The sums over the modes are given whether or not the crystal survives to each temperature, and leave out anharmonicity, thermal expansion and the spins' part.", "An instability between the calculated wavevectors could be missed, as could a weak one to a uniform strain.", "The Debye temperature is that of a Debye spectrum with the same mean frequency, and can lie far from the usual one, which rests on the sound waves.", "The dispersion's lines are in the reciprocal axes of the conventional cell, and run from Γ up to the wave that doubles the primitive cell. A point with * is interpolated, which is least sure for the lowest branches, and can make a real mode imaginary. At ζ = 0 the longitudinal modes have their shift for that direction. The moments make some equivalent directions unlike. Each line is only one of those, and its indices don't say which.", "The values leave out spin–orbit coupling.", "The remaining notes are on the crystal's structure and ground state.", "Without a U, the gap in r²SCAN+rVV10 of a compound with moments on an open d shell can be several times too narrow.", "With spin–orbit coupling a gap in r²SCAN+rVV10 is usually too narrow, so it needn't be nearer the real one than the gap without.", "r²SCAN+rVV10 can choose the wrong magnetic order, or give one to a crystal that really has none."], "values": {"has_imaginary_modes": false, "highest_frequency_cm-1": 213, "optical_frequencies_at_gamma_cm-1": [53, 53, 53, 54, 54, 54, 139, 139, 140, 170, 170, 170, 174, 174, 174, 177, 177, 177, 202, 202, 202], "highest_longitudinal_frequency_at_gamma_cm-1": 212, "frequencies_at_zone_boundary_cm-1": {"R": [39, 39, 39, 41, 41, 41, 41, 42, 131, 131, 131, 134, 173, 173, 173, 174, 174, 174, 175, 175, 177, 202, 202, 203], "X": [42, 43, 49, 49, 65, 70, 72, 72, 87, 93, 128, 129, 163, 163, 171, 171, 173, 173, 177, 185, 195, 199, 199, 213], "M": [43, 47, 47, 49, 66, 66, 70, 75, 107, 110, 112, 112, 168, 170, 170, 170, 174, 174, 182, 182, 184, 199, 199, 209]}, "dispersion_cm-1": {"(ζ, 0, 0)": {"ζ = 0": [0, 0, 0, 53, 53, 53, 54, 54, 54, 139, 139, 140, 171, 171, 171, 174, 174, 175, 177, 177, 190, 202, 202, 212], "ζ = 1/8*": [14, 14, 24, 53, 53, 55, 56, 57, 57, 135, 137, 139, 170, 170, 172, 174, 174, 176, 176, 177, 190, 202, 202, 212], "ζ = 1/4*": [27, 27, 47, 53, 53, 59, 62, 63, 63, 124, 134, 134, 168, 168, 173, 173, 174, 174, 174, 181, 192, 200, 200, 213], "ζ = 3/8*": [37, 37, 51, 51, 64, 67, 70, 70, 70, 108, 130, 130, 165, 165, 171, 171, 173, 173, 176, 184, 194, 199, 199, 213], "ζ = 1/2": [42, 43, 49, 49, 65, 70, 72, 72, 87, 93, 128, 129, 163, 163, 171, 171, 173, 173, 177, 185, 195, 199, 199, 213]}, "(ζ, ζ, 0)": {"ζ = 0": [0, 0, 0, 53, 53, 53, 54, 54, 54, 139, 139, 140, 171, 171, 171, 174, 174, 175, 177, 177, 190, 202, 202, 212], "ζ = 1/8*": [16, 22, 35, 54, 55, 55, 57, 57, 61, 133, 134, 137, 170, 170, 171, 174, 175, 175, 176, 178, 190, 201, 202, 211], "ζ = 1/4*": [29, 42, 55, 56, 57, 61, 63, 67, 72, 121, 121, 131, 167, 169, 172, 173, 174, 175, 179, 179, 188, 201, 201, 209], "ζ = 3/8*": [39, 51, 51, 54, 59, 64, 69, 75, 92, 111, 113, 123, 166, 169, 172, 173, 174, 174, 180, 181, 184, 200, 200, 208], "ζ = 1/2": [43, 47, 47, 49, 66, 66, 70, 75, 107, 110, 112, 112, 168, 170, 170, 170, 174, 174, 182, 182, 184, 199, 199, 209]}, "(ζ, ζ, ζ)": {"ζ = 0": [0, 0, 0, 53, 53, 53, 54, 54, 54, 139, 139, 140, 171, 171, 171, 174, 174, 175, 177, 177, 190, 202, 202, 212], "ζ = 1/8*": [21, 21, 45, 54, 54, 54, 60, 60, 62, 132, 132, 134, 170, 170, 170, 173, 175, 175, 177, 177, 189, 201, 201, 211], "ζ = 1/4*": [34, 34, 52, 52, 53, 66, 66, 68, 87, 122, 122, 124, 170, 171, 171, 172, 174, 174, 178, 178, 186, 201, 201, 208], "ζ = 3/8*": [39, 39, 45, 46, 46, 52, 52, 54, 118, 126, 126, 128, 172, 173, 173, 174, 174, 174, 176, 176, 180, 201, 202, 205], "ζ = 1/2": [39, 39, 39, 41, 41, 41, 41, 42, 131, 131, 131, 134, 173, 173, 173, 174, 174, 174, 175, 175, 177, 202, 202, 203]}}, "density_of_states": {"bin_width_cm-1": 20, "percent_of_modes": [0, 4, 19, 11, 2, 5, 8, 0, 31, 9, 10]}, "mean_frequency_cm-1": 128, "mean_frequency_by_element_cm-1": {"Zn": 136, "Mn": 163, "Te": 112}, "debye_temperature_of_the_mean_frequency_K": 245, "widest_gap_cm-1": 23, "branch_groups": [{"branches": 12, "range_cm-1": [0, 140], "kinetic_energy_percent": {"Te": 67, "Zn": 26}}, {"branches": 12, "range_cm-1": [163, 213], "kinetic_energy_percent": {"Zn": 49, "Te": 33, "Mn": 18}}], "zero_point_energy_meV_per_atom": 23.8, "vibrational_free_energy_meV_per_atom": {"50 K": 22, "100 K": 16, "200 K": -10, "298 K": -47, "600 K": -205, "1000 K": -475}, "vibrational_entropy_J_per_K_mol_atoms": {"50 K": 7.0, "100 K": 17.1, "200 K": 31.7, "298 K": 41.1, "600 K": 58.2, "1000 K": 70.9}, "isochoric_heat_capacity_J_per_K_mol_atoms": {"50 K": 10.5, "100 K": 18.5, "200 K": 23.0, "298 K": 24.0, "600 K": 24.7, "1000 K": 24.9}, "isochoric_specific_heat_at_298_K_J_per_g_K": 0.252, "mean_on_site_force_constant_N_per_m": {"Zn": 83, "Mn": 100, "Te": 119}, "rms_displacement_along_one_axis_at_298_K_Å": {"Zn": 0.127, "Mn": 0.125, "Te": 0.11}, "rms_displacement_along_one_axis_at_0_K_Å": {"Zn": 0.051, "Mn": 0.051, "Te": 0.04}}, "structure": {"cell": {"a": 6.137}, "sites": [["Zn", "3c", 0, 0.5, 0.5], ["Mn", "1a", 0, 0, 0], ["Te", "4e", 0.2541, 0.2541, 0.2541]], "relaxed_in": "r²SCAN+rVV10", "starting_structure": "a calculated one, made by putting other elements into a structure from the Materials Project or the Crystallography Open Database and relaxing it with the learned potential PET-OMat"}, "ground_state": {"method": "r²SCAN+rVV10", "program": "dft", "energy_above_hull_meV_per_atom": 18, "magnetic_order": "antiferromagnetic"}, "notes_on_the_results": {"notes": ["The zone's boundary is listed only where a wave doubles the cell. The softest mode there has 62% of its kinetic energy on Te and 38% on Zn. Zn moves furthest.", "The forces are those of its calculated antiferromagnetic order at 0 K."]}, "run_times": {"this_property": ["r²SCAN+rVV10 single point, 36 runs (spin-polarised): from 20 s (16 atoms, 64 k-points) to 55 s (32 atoms, 32 k-points) on 16 vCPUs (AMD EPYC), summing to 24 min.", "PBEsol+U single point, 2 runs (16 atoms, spin-polarised): 14 s (24 k-points) and 39 s (90 k-points) on 4 vCPUs (AMD EPYC).", "PBEsol+U relaxation (16 atoms, 24 k-points, spin-polarised, 4 steps): 34 s on 4 vCPUs (AMD EPYC).", "PBEsol+U single point with band energies, 2 runs (16 atoms, 90 k-points, spin-polarised): 21 s (bands at 20 k-points) and 37 s (bands at 58 k-points) on 16 vCPUs (AMD EPYC).", "PBEsol+U DFPT permittivity and Born charges with their ground state (16 atoms, 54 k-points, 128-point k-mesh for the density and further k-points of its own for the field's response, spin-polarised): 69 s on 32 vCPUs (AMD EPYC).", "phonopy, phonon spectrum and thermal properties from given force constants (8 atoms): 2 s on 4 vCPUs (AMD EPYC).", "phonopy, phonon density of states from given force constants (8 atoms): 1 s on 4 vCPUs (AMD EPYC).", "phonopy, phonon dispersion from given force constants (8 atoms): 2 s on 4 vCPUs (AMD EPYC).", "Together these used 7.3 vCPU-hours."]}}